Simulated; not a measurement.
{"property": "adsorption energy", "adsorbate": "BuOH", "adsorbate_name": "butanol", "adsorbate_formula": "C4H10O", "surface": "bare θ-TaN(0001), ending in Ta", "series": ["Adsorption of water and the alcohols, ROH, on bare θ-TaN(0001), ending in Ta, changing the group R", "Adsorption of butyl compounds, BuX, on bare θ-TaN(0001), ending in Ta, changing the head group X"], "definition": "The energy of the slab with one adsorbate, less those of the relaxed clean slab and the free adsorbate, so that a negative one means binding. It has no zero-point, thermal or spin–orbit term.", "method": "Plane-wave PAW DFT, with a dipole correction and Gaussian smearing of 0.2 eV, extrapolated to none. r²SCAN+rVV10 relaxed the slabs at a cutoff of 570 eV with a shifted 2×2 mesh, and their energies are single points with a shifted 3×3 mesh. rev-vdW-DF2 and vdW-DF2 each relaxed the lowest structure and its references again, with no search of its own (so a looser form may be lower in it) and with the slab scaled to its own lattice, at 510 eV (570 for vdW-DF2). The free adsorbate is in a box, at Γ with 0.01 eV of smearing, relaxed from a conformer that the learned potential OrbMol chose. The DFT code's cutoffs are the middle of a smooth edge, and its single points have its search for lower electronic states. The slab's runs have no spin.", "slab": "The slab was cut from the bulk crystal, with 7 atomic layers, and Ta outermost on both sides. The lowest 3 are held at the bulk's places. Its cell has 48 Ta and 36 N, and one adsorbate on one side, which is 1.12 per nm².", "search": "The learned potential PET-MAD with D3 and another learned potential proposed poses from 240 starts and 48 further moves. DFT took a few steps in 13 trials, and went on to relax 5. The search was for the whole molecule, and didn't look for its reactions, whose products may lie much lower. Starts were put in contact, so a barrier may lie between the gas and a structure here.", "known_errors": "Against 5 measured energies of small molecules on RuO₂, IrO₂ and TiN, r²SCAN+rVV10 failed our check. It missed them by 0.47 eV on average (41% of their mean), mostly binding too strongly. The other methods' errors in the energies were 31% in rev-vdW-DF2, 17% in vdW-DF2 and 36% in RPBE. Against the RPA on its own structures, on Cu, Ru, Mo and TiN, r²SCAN+rVV10 bound molecules more strongly by 0.42 eV on average (44%, in 38 cases), and atoms and radicals by 0.45 eV (12%, in 17). rev-vdW-DF2 did so by 21% and 13%. In 70 random cases, two searches that were at least as thorough as this one differed by over 0.05 eV in five (by up to 1.2 eV, or about 50%), and in a sixth only one of them found a minimum with the molecule whole. So a lower structure is missed in a few per cent or more. In 25 cases, 1.3 to 2 times the area moved the energy by 0.02 eV on average (1%), and 0.19 at most. On ten metallic faces two more held layers moved CO's and O's energies by 0.06 eV on average (2%), and by 0.13 at most.", "notes": ["θ-TaN has the structure of WC, and isn't the usual hexagonal phase, ε. Barrier films are mostly cubic or amorphous.", "The energies here count from a higher, metastable form."], "adsorption_energy_eV": {"r²SCAN+rVV10": -1.4, "rev-vdW-DF2": -1.21, "vdW-DF2": -0.97}, "agreement": "The 3 functionals agree on the sign. They span 0.43 eV, or 31% of r²SCAN+rVV10's value.", "lower_product_from_another_start": {"about": "So in r²SCAN+rVV10 the whole adsorbate is at best metastable. The barrier to this wasn't calculated and may be high, and other products may lie lower.", "binding": "It is split into C4H9O (bonded to the surface's Ta) and H (bonded to the surface's Ta). Within the adsorbate 1 O–H bond opened.", "energy_from_the_same_zero_eV": {"r²SCAN+rVV10": -4.11, "rev-vdW-DF2": -3.66, "vdW-DF2": -3.32}}, "log10_of_the_desorption_rate_per_s": {"about": "Only an estimate, which takes the binding energy for the barrier. Its prefactor of 1e16 per second is assumed, and could be off by two or three powers of ten. Each 0.1 eV of error in the energy is about another, and r²SCAN+rVV10 mostly binds too strongly, so the true rate is probably higher, and may lie outside the range. A reaction may come first.", "150 °C": {"r²SCAN+rVV10": -1, "range_over_the_functionals": [-1, 4]}, "300 °C": {"r²SCAN+rVV10": 4, "range_over_the_functionals": [4, 7]}}, "in_r²SCAN+rVV10": {"geometry": {"about": "A bond here is a distance within 0.4 Å of the sum of two covalent radii, or 0.3 Å with H.", "binding": "Its O is bonded to 1 Ta of the surface.", "bonds_to_the_surface": {"adsorbate O (which had bonds to 1 C and 1 H) to surface Ta (which had 3 N among its neighbours)": {"ang": [2.18], "bond_index_ICOBI": [0.4]}}, "height_of_its_lowest_O_over_the_outermost_Ta_ang": 2.27, "its_most_changed_bonds_free_and_adsorbed_ang": {"C–O": [[1.427, 1.458]], "O–H": [[0.96, 0.971]], "C–H": [[1.092, 1.102], [1.095, 1.105], [1.098, 1.091], [1.099, 1.093]]}, "angles_free_and_adsorbed_deg": {"at its bonded O": [[108.3], [111.7]]}, "largest_move_in_the_slab_but_for_H_ang": {"Ta": 0.1}, "shortest_distance_to_its_periodic_images_ang": 5.59}, "parts_of_the_energy_eV": {"straining_the_slab": 0.11, "straining_the_adsorbate": 0.06, "between_its_periodic_images_without_the_slab": 0.0, "joining_the_two_in_those_shapes": -1.57}, "rVV10's_term_within_the_whole_eV": -0.44, "bader_charges_e": {"net_on_the_adsorbate's_atoms": -0.08, "at_its_closest_bonds_before_and_after": {"adsorbate O (which had bonds to 1 C and 1 H)": [-1.12, -1.21], "surface Ta (which had 3 N among its neighbours)": [0.79, 0.97]}}, "dipole_of_the_free_adsorbate_debye": 1.44, "work_function_clean_and_covered_eV": [5.23, 3.85], "d_band_centre_of_the_clean_site_from_the_fermi_level_eV": {"Ta": 1.42}, "other_relaxed_structures": [{"binding": "Its O is bonded to 1 Ta of the surface.", "closest_bonds": ["adsorbate O (which had bonds to 1 C and 1 H) to surface Ta (which had 3 N among its neighbours), 2.19 Å"], "energy_from_the_same_zero_eV": -1.33}], "structure": {"about": "In Å, from the slab's nearest atom, with z along the outward normal.", "cell_ang": [[10.15, 0.0, 0.0], [-5.075, 8.79, 0.0], [0.0, 0.0, 30.0]], "adsorbate": ["C 4.22 -0.17 3.97", "C 2.73 -0.38 3.73", "C 2.01 0.93 3.43", "C 0.52 0.80 3.24", "O 0.19 -0.14 2.17", "H 4.39 0.46 4.85", "H 4.73 -1.12 4.12", "H 4.68 0.32 3.11", "H 2.27 -0.88 4.59", "H 2.61 -1.07 2.87", "H 2.18 1.64 4.24", "H 2.46 1.40 2.54", "H 0.02 0.44 4.14", "H 0.06 1.74 2.92", "H 0.47 -1.05 2.39"], "nearest_atoms_of_the_slab": ["Ta 0.00 0.00 0.00", "Ta 2.55 1.47 -0.11", "Ta 2.56 -1.51 -0.11", "Ta 0.01 -2.98 -0.12", "Ta 5.09 -0.01 -0.10", "Ta 0.00 2.95 -0.12", "Ta -2.54 -1.48 -0.11", "Ta -2.55 1.46 -0.11", "N 0.84 -1.47 -1.55", "Ta 2.54 4.38 -0.11"]}}, "as_the_other_functionals_relaxed_it": {"rev-vdW-DF2": {"lattice_longer_by_percent": 0.3, "bond_from_its_O_to_Ta_ang": 2.2}, "vdW-DF2": {"lattice_longer_by_percent": 2.7, "bond_from_its_O_to_Ta_ang": 2.27}}, "orbital_levels_from_the_vacuum_eV": {"about": "An empty level within 1.2 eV of the vacuum is left out.", "r²SCAN+rVV10": {"free_adsorbate": {"highest_filled": -6.48}}}, "runs_below": "They are those on the slab with its adsorbate, and any that ran out of memory. The references' had like inputs, and are left out with their warnings. The first steps were stopped after six on purpose, which the DFT code can call a failure.", "run_times": ["relaxations with a learned potential, and not DFT (99 atoms): 11 s on one shared H100.", "search for poses with the learned potential PET-MAD-S 1.6.0 and D3 (99 atoms): 984 s on 16 vCPUs (AMD EPYC).", "r²SCAN+rVV10 first steps from several poses in the DFT code, 4 runs (99 atoms): 565 to 3,227 s each on 8 vCPUs (AMD EPYC, Intel Xeon).", "r²SCAN+rVV10 relaxation, 5 runs (99 atoms): 122 to 2,077 s each on 8 vCPUs (AMD EPYC, Intel Xeon).", "run in the DFT code that needed more memory, 2 runs: 762 to 1,055 s each on 8 vCPUs (AMD EPYC).", "r²SCAN+rVV10 single point (99 atoms): 533 s on 16 vCPUs (AMD EPYC).", "r²SCAN+rVV10 single point, 3 runs (99 atoms): 623 to 1,565 s each on 8 vCPUs (AMD EPYC, Intel Xeon).", "rev-vdW-DF2 relaxation, 2 runs (99 atoms): 372 to 812 s each on 8 vCPUs (AMD EPYC).", "rev-vdW-DF2 single point, 2 runs (99 atoms): 241 to 243 s each on 8 vCPUs (Intel Xeon).", "vdW-DF2 relaxation, 2 runs (99 atoms): 941 to 3,126 s each on 8 vCPUs (AMD EPYC, Intel Xeon).", "vdW-DF2 single point, 2 runs (99 atoms): 209 to 739 s each on 8 vCPUs (AMD EPYC, Intel Xeon)."]}